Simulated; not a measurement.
{"formula": "Sc2Rh2Ga3Ge", "space_group": "Cm", "property": "electric field gradients and quadrupole couplings", "method": {"name": "r²SCAN", "program": "dft", "known_error": "In our tests on 74 crystals, 83 quadrupole couplings of various elements lay typically 10% from the measured ones, and within 25% four times in five, though small ones can be far off."}, "notes": ["The gradients are for atoms at rest. Vzz is the tensor's principal value of largest size. A coupling is the size of eQVzz/h, for the isotope's tabulated quadrupole moment Q (Stone, IAEA, INDC(NDS)-0833, 2021). A site's number counts its element's sites in the structure's order."], "caution": "Some of these results are doubtful; see the notes after them.", "structure": {"cell": {"a": 9.76, "b": 4.198, "c": 6.423, "beta": 90.44}, "sites": [["Sc", "2a", 0, 0, 0], ["Sc", "2a", 0.1639, 0, 0.5018], ["Rh", "2a", 0.2835, 0, 0.9906], ["Rh", "2a", 0.8804, 0, 0.5026], ["Ga", "2a", 0.4493, 0, 0.296], ["Ga", "2a", 0.4546, 0, 0.6967], ["Ga", "2a", 0.7138, 0, 0.1996], ["Ge", "2a", 0.7137, 0, 0.7972]], "relaxed_in": "r²SCAN", "starting_structure": "a calculated one from the Open Quantum Materials Database"}, "values": {"sites": {"Sc1": {"Vzz_1e21_V_per_m2": -2.15, "asymmetry": 0.89, "isotope": "45Sc", "quadrupole_coupling_size_MHz": 11.5, "highest_NQR_line_MHz": 2.25}, "Sc2": {"Vzz_1e21_V_per_m2": -2.79, "asymmetry": 0.57, "isotope": "45Sc", "quadrupole_coupling_size_MHz": 14.9, "highest_NQR_line_MHz": 3.08}, "Rh1": {"Vzz_1e21_V_per_m2": 5.91, "asymmetry": 0.11}, "Rh2": {"Vzz_1e21_V_per_m2": 5.29, "asymmetry": 0.15}, "Ga1": {"Vzz_1e21_V_per_m2": 4.76, "asymmetry": 0.16, "Vzz_axis": "along a", "isotope": "69Ga", "quadrupole_coupling_size_MHz": 19.7, "highest_NQR_line_MHz": 9.88}, "Ga2": {"Vzz_1e21_V_per_m2": 5.25, "asymmetry": 0.14, "Vzz_axis": "along a", "isotope": "69Ga", "quadrupole_coupling_size_MHz": 21.7, "highest_NQR_line_MHz": 10.9}, "Ga3": {"Vzz_1e21_V_per_m2": 3.6, "asymmetry": 0.47, "Vzz_axis": "along a (towards a neighbouring Ga)", "isotope": "69Ga", "quadrupole_coupling_size_MHz": 14.9, "highest_NQR_line_MHz": 7.71}, "Ge": {"Vzz_1e21_V_per_m2": 6.25, "asymmetry": 0.47, "isotope": "73Ge", "quadrupole_coupling_size_MHz": 29.6, "highest_NQR_line_MHz": 4.85}}}, "ground_state": {"method": "r²SCAN", "program": "dft", "energy_above_hull_meV_per_atom": 40, "magnetic_order": "none"}, "notes_on_the_results": {"notes": ["By Löwdin's projections, Ga1's p orbital along the axis of Vzz holds 0.75 electrons, and the two across it 0.84 each on average; Ga2's p orbital along the axis of Vzz holds 0.72 electrons, and the two across it 0.84 each on average; Ga3's p orbital along the axis of Vzz holds 0.75 electrons, and the two across it 0.82 each on average. These counts move charge from anions to cations, so they compare only between sites with like neighbours, and to about 0.03 electron. In our tests an imbalance of under 0.2 electron followed the gradient poorly.", "At Sc1, Sc2, Rh1, Rh2 and Ge, a coarser mesh of k-points may change the gradient by up to a quarter, or by 0.04 × 10²¹ V/m² where it is small.", "Where the asymmetry is near 1, Vzz's sign and axis say little."]}, "run_times": {"this_property": ["r²SCAN single point with electric field gradients, 2 runs (8 atoms): 33 s (1,350 k-points) and 72 s (3,240 k-points) on 16 vCPUs (AMD EPYC).", "r²SCAN single point (8 atoms, 750 k-points): 27 s on 16 vCPUs (AMD EPYC).", "Together these used 35 vCPU-minutes."]}}